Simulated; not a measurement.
{"formula": "KAs4O6Br", "space_group": "P6/mmm", "property": "band gap under pressure", "method": {"name": "r²SCAN+rVV10, from cells of slightly less and more volume with the shape and atoms relaxed, at 0 K", "program": "dft", "known_error": "In our tests of r²SCAN on nine mostly stiff crystals without moments, the gap's dE/d ln V was on average 1.0 eV from the measured one and its dE/dP 7 meV per GPa, though a soft crystal's error per GPa can be many times that."}, "notes": ["Its molecules, chains or layers are only weakly bound to one another, so the modulus, and any slope per GPa, is rough.", "The remaining notes are on the crystal's structure and ground state.", "The gap in r²SCAN+rVV10 is typically 20 to 30% too narrow, by our tests."], "caution": "Some of these results are doubtful; see the notes after them.", "structure": {"cell": {"a": 5.252, "c": 8.805}, "sites": [["K", "1a", 0, 0, 0], ["As", "4h", "1/3", "2/3", 0.2908], ["O", "6i", 0.5, 0, 0.1799], ["Br", "1b", 0, 0, 0.5]], "relaxed_in": "r²SCAN+rVV10", "starting_structure": "a measured one from the Crystallography Open Database"}, "values": {"gap_slope_with_pressure_meV_per_GPa": null, "gap_slope_with_log_volume_eV": null, "least_direct_gap_slope_with_log_volume_eV": null, "hydrostatic_bulk_modulus_GPa": 35.4}, "ground_state": {"method": "r²SCAN+rVV10", "program": "dft", "energy_above_hull_meV_per_atom": 0, "band_gap_eV": 3.66, "magnetic_order": "none"}, "notes_on_the_results": {"notes": ["With 2% less and more volume (steps of 0.02 in ln V), and the shape and atoms relaxed, the pressure changes by +0.76 and −0.66 GPa, which is a bulk modulus of 35.4 GPa. Each 1% of volume changes a by 0.12% and c by 0.77%.", "The r²SCAN+rVV10 gap changes by −40 meV when squeezed and by −76 meV when stretched. Those make no single slope. The squeezed side alone gives a dE/d ln V of 2.00 eV and the stretched side −3.78, and neither counts as a result.", "The least direct gap changes by −98 meV when squeezed and by −27 meV when stretched. Those make no single slope. The squeezed side alone gives a dE/d ln V of 4.89 eV and the stretched side −1.34, and neither counts as a result."]}, "run_times": {"this_property": ["r²SCAN+rVV10 relaxation in a fixed cell, 5 runs (12 atoms, 245 k-points): from 6 s (1 step) to 16 s (4 steps) on 16 vCPUs (AMD EPYC), summing to 50 s.", "r²SCAN+rVV10 single point with band energies, 3 runs (12 atoms, 75 k-points, bands at 22 k-points): 10 to 11 s each on 4 vCPUs (AMD EPYC), summing to 32 s.", "Together these used 15 vCPU-minutes."]}}